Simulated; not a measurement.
{"formula": "Tl3BS3", "space_group": "P2_1/m", "property": "self-trapping of a carrier as a small polaron", "of": {"carrier": "electron"}, "method": {"name": "r²SCAN supercell at one k-point, searched from several distortions in PBEsol, with the carrier's self-interaction avoided by taking its energy from an orbital of the distorted, neutral cell and its forces from a run with a twentieth of it", "program": "VASP 6.6.1, with our DFT code for the permittivities", "known_error": "In 34 cases in oxides and halides, of which only three were free holes, it agreed with measurement on whether a carrier traps itself."}, "notes": ["A starting distortion around a single atom was calculated for Tl, and for no other element.", "Only a few of the crystal's bonds and sites were distorted, so a trap elsewhere isn't ruled out.", "The values leave out spin–orbit coupling.", "The remaining notes are on the crystal's structure and ground state.", "The gap in r²SCAN is typically 20 to 30% too narrow, by our tests.", "With spin–orbit coupling a gap in r²SCAN is usually too narrow, so it needn't be nearer the real one than the gap without."], "values": {"trapping_energy_eV": 0.0}, "structure": {"cell": {"a": 5.581, "b": 9.807, "c": 6.716, "beta": 97.71}, "sites": [["Tl", "2e", 0.1675, 0.25, 0.0168], ["Tl", "4f", 0.2772, 0.5517, 0.6728], ["B", "2e", 0.6102, 0.25, 0.7393], ["S", "2e", 0.3252, 0.25, 0.5713], ["S", "4f", 0.2497, 0.5881, 0.178]], "relaxed_in": "r²SCAN", "starting_structure": "a measured one from the Crystallography Open Database"}, "ground_state": {"method": "r²SCAN", "program": "our DFT code", "energy_above_hull_meV_per_atom": 0, "magnetic_order": "none"}, "notes_on_the_results": {"notes": ["The supercell has 56 atoms, and its images lie 11.9 Å apart. In that cell, at one mean-value k-point, away from Γ, VASP relaxed four starting distortions with PBEsol, in which none bound the electron, and then the likeliest of them with r²SCAN. In r²SCAN, at that k-point, the undistorted cell's lowest empty orbital is 70% on Tl, 15% on B and 14% on S, counting only what lies within spheres about the atoms, which would miss much of it if it is s-like.", "No self-trapped electron was found. From the likeliest starting structure it spread too far to count as localised in both functionals, even when the forces that it exerts on the atoms were artificially increased. So the trapping energy is given as 0. A large polaron, wider than the cell, isn't ruled out."]}, "run_times": {"this_property": ["Our DFT code, r²SCAN single point (14 atoms, 36 k-points): 4 s on 4 vCPUs (AMD EPYC).", "Our DFT code, r²SCAN single point (14 atoms, 120 k-points): 9 s on 16 vCPUs (Intel Xeon).", "Our DFT code, r²SCAN DFPT Γ-point phonons, permittivity and Born charges with their ground state (14 atoms, 40 k-points, further k-points of its own for the field's response): 85 s on 16 vCPUs (AMD EPYC).", "Our DFT code, r²SCAN DFPT Γ-point phonons with their ground state (14 atoms, 168 k-points): 70 s on 16 vCPUs (AMD EPYC)."]}}